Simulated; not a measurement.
{"material": "amorphous As₁₇Ge₁₆Se₆₇", "family": "infrared chalcogenide glasses", "design": {"base": "Se", "second": "As", "second_percent": 17, "third": "Ge", "third_percent": 16, "fourth": null, "fourth_percent": 0}, "nominal_atomic_percent": {"As": 17.0, "Ge": 16.0, "Se": 67.0}, "method": "One cell of this glass, which learned potentials quenched from the melt and DFT then relaxed. One cell's values scatter about the glass's. The melts were cooled under a load, which was chosen to bring six trial glasses near their measured densities. So fast a quench leaves more disorder than a real glass has, and the composition may really crystallise or unmix. VASP then calculated the cells in r²SCAN+rVV10 at one k-point, without spin. A cell counts as relaxed if no force is over 0.15 eV/Å. A learned potential proposes how the ions follow a strain or a field, and directions in which it slides are pinned. That can leave one cell's modulus a fifth too high. The moduli are Voigt's averages, an upper bound. Neighbours are counted within 0.4 Å of the sum of their covalent radii but not across four-membered rings, and their means are over the atoms. The mean bond length averages each kind of bond's median. The formation energy is from the elements' crystals and molecules, whose runs had their own cutoff and k-meshes, with no correction. The electrons' responses are plain r²SCAN's. The spectrum is of independent electrons on a finer mesh, with the empty bands raised by HSE06's shift. Tauc's line is fitted where α is 100,000 to 400,000 per cm. The index is at 1550 nm, from that spectrum alone. The index leaves out the defects' absorption, below the Tauc gap or under 0.25 eV in r²SCAN. A nearly gapless cell's index can be a fifth from the others'.", "check_against_measurements": {"summary": "Against measurements on chalcogenide films and glasses, this method's mean error, and its root-mean-square error in a change, were: density 3% low and 4% (32 cases, and 1 with no value); Young's modulus 14% low and 20% (32 cases); index 7% high and 11% (18 cases); dielectric constant κ 4% high and 24% (8 cases, and 2 with no value); Tauc gap 22% low and 29% (27 cases). Over amorphous materials of all sorts, they were 1% high and 2% for 50 bond lengths, and 1% high and 13% for 53 coordination numbers. Between like materials the Tauc gap did no better than predicting no change. There were too few cases to judge dielectric constant κ. No formation energy or thermal conductivity was compared.", "properties": {"density": {"bar": "met", "least_change_taken_as_resolved": "10%"}, "Young's modulus": {"bar": "missed, with an error in a change of 20%, against a bar of 13% and 44% for predicting no change", "least_change_taken_as_resolved": "22%"}, "refractive index": {"bar": "missed, with an error in a change of 11%, against a bar of 3.5% and 22% for predicting no change", "least_change_taken_as_resolved": "13%"}, "mean bond length": {"bar": "missed, with an error in a change of 2.7% among films, against a bar of 2% and 22% for predicting no change", "least_change_taken_as_resolved": "4%"}, "mean coordination number": {"bar": "missed, with an error in a change of 13% (15% among films), against a bar of 10% and 69% for predicting no change", "least_change_taken_as_resolved": "17%"}}, "failed": {"Tauc gap, between like materials": "an error in a change of 29%, against a bar of 9% and 24% for predicting no change"}}, "atoms_in_the_cell": {"As": 16, "Ge": 16, "Se": 65}, "density_g_per_cm3": 4.312, "youngs_modulus_gpa": 13.357, "mean_coordination": 2.495, "mean_bond_length_angstrom": 2.397, "formation_energy_ev_per_atom": -0.121, "static_dielectric_constant": 9.434, "refractive_index": 2.616, "tauc_gap_ev": 1.604, "bulk_modulus_gpa": 13.392, "shear_modulus_gpa": 5.007, "electronic_dielectric_constant": 6.637, "hse06_gap_between_levels_at_gamma_ev": 1.484, "failures": [], "structure_from_the_learned_potential": {"cubic_cell_side_angstrom": 14.249, "positions_angstrom": {"As": [[1.685, 11.053, 2.238], [4.846, 7.986, 9.405], [4.191, 5.167, 12.994], [2.663, 5.125, 2.674], [0.313, 6.836, 12.239], [7.322, 1.886, 5.054], [4.338, 1.791, 6.519], [10.911, 6.978, 7.491], [13.681, 13.371, 10.215], [12.345, 9.726, 9.783], [10.521, 7.564, 11.884], [2.954, 1.806, 13.231], [10.171, 13.696, 11.129], [7.633, 7.551, 4.381], [4.894, 10.961, 0.041], [13.854, 1.703, 0.301]], "Ge": [[13.881, 13.024, 4.74], [10.711, 13.023, 3.239], [6.317, 10.762, 9.408], [1.506, 1.569, 3.02], [1.556, 9.837, 5.421], [8.26, 4.49, 2.639], [11.235, 1.342, 8.631], [10.942, 6.52, 3.969], [2.5, 13.751, 10.747], [2.223, 8.786, 13.863], [5.449, 9.796, 6.064], [9.236, 3.246, 9.958], [6.768, 4.553, 11.313], [2.251, 6.231, 5.675], [10.669, 5.911, 0.386], [7.869, 12.49, 1.323]], "Se": [[0.887, 9.047, 3.234], [4.738, 3.035, 14.155], [6.995, 6.476, 2.307], [13.803, 12.478, 2.336], [2.404, 8.047, 11.645], [7.195, 10.385, 0.477], [8.52, 12.285, 3.629], [9.994, 9.912, 9.226], [5.593, 0.232, 5.091], [4.01, 10.255, 9.443], [12.301, 6.119, 2.092], [6.304, 9.482, 3.877], [1.591, 0.098, 4.896], [1.451, 8.073, 6.974], [0.508, 3.92, 0.106], [13.568, 2.408, 2.602], [6.903, 2.588, 2.781], [5.322, 7.65, 7.034], [6.893, 12.499, 10.955], [3.648, 13.512, 8.688], [7.031, 8.643, 10.215], [9.536, 7.9, 14.094], [0.738, 1.07, 10.947], [9.379, 2.497, 7.711], [13.322, 3.646, 6.938], [10.605, 13.287, 8.809], [8.956, 11.668, 11.765], [9.592, 4.658, 4.608], [4.07, 6.387, 4.195], [11.784, 5.578, 12.583], [0.638, 7.21, 0.368], [2.707, 4.591, 7.337], [11.741, 13.976, 5.152], [12.542, 7.351, 9.236], [0.698, 5.459, 4.039], [12.284, 13.053, 12.148], [4.472, 4.496, 10.696], [8.433, 5.479, 9.871], [12.53, 6.814, 5.689], [6.041, 13.966, 1.097], [13.319, 1.364, 7.504], [1.733, 0.425, 0.832], [11.916, 11.065, 2.514], [4.525, 12.41, 1.982], [6.917, 11.315, 7.182], [1.182, 11.767, 10.777], [4.147, 14.154, 12.424], [5.07, 1.145, 8.711], [11.449, 2.649, 10.632], [3.375, 2.893, 3.443], [12.087, 9.394, 12.145], [7.655, 2.349, 11.484], [6.494, 5.911, 13.224], [10.24, 9.242, 6.997], [13.987, 11.202, 6.216], [1.066, 4.473, 12.094], [0.594, 4.646, 8.39], [3.513, 11.165, 5.573], [10.651, 0.527, 1.669], [1.239, 10.96, 14.13], [9.734, 8.525, 3.645], [9.678, 13.359, 0.035], [6.038, 3.499, 6.364], [4.173, 8.837, 0.96], [9.424, 3.941, 0.654]]}}, "structure_relaxed_by_dft": {"cubic_cell_side_angstrom": 14.237, "positions_angstrom": {"As": [[1.785, 11.015, 2.262], [4.925, 7.965, 9.528], [4.156, 5.202, 12.867], [2.755, 4.985, 2.788], [0.3, 6.831, 12.314], [7.383, 1.806, 5.004], [4.422, 1.764, 6.655], [11.038, 6.905, 7.439], [13.568, 13.34, 10.458], [12.416, 9.671, 9.729], [10.551, 7.553, 11.773], [2.877, 1.881, 13.28], [10.159, 13.63, 11.336], [7.603, 7.568, 4.397], [5.013, 11.203, 0.075], [13.732, 1.695, 0.284]], "Ge": [[13.843, 12.706, 4.439], [10.569, 13.015, 2.864], [6.371, 10.785, 9.526], [1.488, 1.435, 3.022], [1.68, 9.726, 5.421], [8.233, 4.553, 2.672], [11.275, 1.172, 8.575], [10.942, 6.616, 3.932], [2.469, 13.815, 10.784], [2.467, 8.782, 13.758], [5.5, 9.799, 6.172], [9.27, 3.169, 9.818], [6.813, 4.494, 11.23], [2.271, 6.094, 5.803], [10.584, 6.009, 0.371], [7.735, 13.051, 1.458]], "Se": [[1.296, 8.834, 3.248], [4.66, 3.163, 14.194], [6.966, 6.533, 2.292], [13.803, 11.97, 2.214], [2.276, 8.075, 11.502], [7.328, 10.82, 0.741], [8.315, 13.168, 3.747], [10.042, 9.816, 9.282], [5.575, 0.246, 5.098], [4.063, 10.23, 9.6], [12.272, 6.285, 2.015], [6.3, 9.544, 3.966], [1.518, 14.127, 4.799], [1.558, 7.996, 7.033], [0.497, 3.899, 0.057], [13.611, 2.442, 2.59], [6.799, 2.705, 2.831], [5.448, 7.644, 7.147], [6.946, 12.508, 11.087], [3.649, 13.431, 8.759], [7.086, 8.676, 10.377], [9.452, 7.964, 13.927], [0.662, 1.111, 11.032], [9.398, 2.271, 7.612], [13.421, 3.075, 6.475], [10.626, 13.157, 8.995], [8.952, 11.635, 11.956], [9.629, 4.725, 4.597], [4.166, 6.146, 4.398], [11.693, 5.527, 12.578], [0.951, 7.178, 0.396], [2.502, 4.497, 7.572], [11.724, 13.646, 4.869], [12.59, 7.267, 9.263], [0.752, 5.343, 4.131], [12.249, 12.984, 12.432], [4.51, 4.376, 10.619], [8.43, 5.394, 9.708], [12.603, 6.928, 5.594], [5.692, 14.211, 1.133], [13.334, 0.931, 7.416], [1.634, 0.393, 0.755], [10.605, 11.215, 1.515], [4.32, 12.521, 2.049], [6.971, 11.326, 7.3], [1.167, 11.81, 10.874], [4.146, 0.052, 12.392], [5.227, 0.938, 8.768], [11.521, 2.643, 10.461], [3.368, 2.72, 3.535], [12.154, 9.352, 12.103], [7.738, 2.309, 11.422], [6.496, 5.899, 13.098], [10.264, 9.175, 7.053], [14.056, 11.059, 6.131], [1.071, 4.473, 12.04], [0.218, 4.389, 8.099], [3.554, 11.15, 5.808], [10.69, 0.908, 1.701], [1.483, 10.905, 14.084], [9.66, 8.583, 3.639], [9.065, 0.324, 0.115], [6.185, 3.386, 6.548], [4.57, 8.856, 0.592], [9.354, 4.035, 0.657]]}}, "run_times": ["melt and quench on a learned NEP in LAMMPS, and an anneal on PET-MAD-S 1.6, 6 runs (97 to 103 atoms): 1,242 to 1,431 s each on 4 vCPUs (AMD EPYC).", "r²SCAN+rVV10 relaxation in VASP, 6 runs (97 to 103 atoms): 493 to 4,896 s each on 16 vCPUs (AMD EPYC, Intel Xeon).", "r²SCAN response to a field in VASP, 4 runs (97 to 103 atoms): 1,890 to 2,757 s each on 16 vCPUs (AMD EPYC).", "r²SCAN+rVV10 force constants in VASP, 4 runs (97 to 103 atoms): 603 to 766 s each on 16 vCPUs (AMD EPYC, Intel Xeon).", "r²SCAN+rVV10 elastic constants in VASP, 6 runs (97 to 103 atoms): 705 to 1,180 s each on 16 vCPUs (AMD EPYC, Intel Xeon).", "HSE06 levels in VASP, 4 runs (97 to 103 atoms): 211 to 236 s each on 16 vCPUs (AMD EPYC, Intel Xeon).", "r²SCAN optical spectrum in VASP, 4 runs (97 to 103 atoms): 424 to 790 s each on 16 vCPUs (AMD EPYC, Intel Xeon)."]}